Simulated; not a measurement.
{"formula": "BiMg2VO6", "space_group": "Cmcm", "property": "electronic permittivity and Born charges", "method": {"name": "HSE06 perturbation theory, with the ions held, on the structure from r²SCAN", "program": "dft", "known_error": "In our tests of HSE06 on 19 crystals without moments, the electronic permittivity was typically 2% from the measured one, and at worst 35% too low."}, "notes": ["Those differ slightly, which adds to the error of any difference between the runs, and can by itself fail a check.", "The indices and the reflectance, at normal incidence, hold well below the gap and above the vibrations, and the polarisability is by Clausius and Mossotti's relation. A single permittivity is a mean over directions, and the single index and the reflectance follow from the mean electronic permittivity. The principal indices are listed lowest first, and the birefringence is their spread.", "Tensors have x along a and y in the plane of a and b, and a Born tensor is that of the atom at its site's listed position, with a row for each direction of the field. An element's sites are numbered in the structure's order.", "The structure's stability wasn't tested in HSE06.", "The values leave out spin–orbit coupling.", "The remaining notes are on the crystal's structure and ground state.", "With spin–orbit coupling a gap in r²SCAN is usually too narrow, so it needn't be nearer the real one than the gap without."], "caution": "Some of these results are doubtful; see the notes after them.", "structure": {"cell": {"a": 7.909, "b": 12.312, "c": 5.448}, "sites": [["Bi", "4c", 0, 0.0921, 0.25], ["Mg", "8g", 0.1918, 0.4114, 0.25], ["V", "4c", 0, 0.6981, 0.25], ["O", "8e", 0.1693, 0, 0], ["O", "8f", 0, 0.3838, 0.0084], ["O", "8g", 0.1744, 0.7761, 0.25]], "relaxed_in": "r²SCAN", "starting_structure": "a calculated one from the Materials Project"}, "values": {"electronic_permittivity": 3.58, "refractive_index": 1.89, "principal_refractive_indices": [1.839, 1.851, 1.983], "birefringence": 0.144, "reflectance_below_the_gap": 0.095, "electronic_polarisability_Å3_per_formula_unit": 14.6, "electronic_permittivity_tensor": [[3.38, 0, 0], [0, 3.43, 0], [0, 0, 3.93]], "born_charges_e": [{"site": "Bi", "mean": 3.38, "tensor": [[2.59, 0, 0], [0, 2.82, 0], [0, 0, 4.72]]}, {"site": "Mg", "mean": 2.37, "tensor": [[2.55, 0.12, 0], [0.39, 2.25, 0], [0, 0, 2.32]]}, {"site": "V", "mean": 3.59, "tensor": [[3.53, 0, 0], [0, 3.39, 0], [0, 0, 3.85]]}, {"site": "O1", "mean": -2.08, "tensor": [[-1.77, 0, 0], [0, -1.74, -0.33], [0, -1.16, -2.72]]}, {"site": "O2", "mean": -2.01, "tensor": [[-1.39, 0, 0], [0, -1.8, -0.87], [0, -1.17, -2.85]]}, {"site": "O3", "mean": -1.77, "tensor": [[-2.45, -0.95, 0], [-0.79, -1.81, 0], [0, 0, -1.03]]}]}, "ground_state": {"method": "r²SCAN", "program": "dft", "energy_above_hull_meV_per_atom": 6, "magnetic_order": "none"}, "notes_on_the_results": {"notes": ["The field's k-mesh was a little too coarse. So HSE06's response is corrected by two thirds of the change that r²SCAN shows from that mesh to a converged one, since HSE06's electronic permittivity changed by about that share in our tests. Uncorrected, the mean electronic permittivity is 3.56.", "The remaining notes are on the crystal's structure and ground state.", "Without spin–orbit coupling, a wide gap in r²SCAN of an oxide of Bi is typically within about 10% of the measured edge of absorption."]}, "run_times": {"this_property": ["HSE06 single point (20 atoms, 12 k-points): 16 s on 16 vCPUs (AMD EPYC).", "HSE06 DFPT permittivity and Born charges with their ground state (20 atoms, 12 k-points): 7.2 min on 16 vCPUs (AMD EPYC).", "r²SCAN DFPT permittivity and Born charges with their ground state (20 atoms, 12 k-points): 2.1 min on 4 vCPUs (AMD EPYC).", "r²SCAN DFPT permittivity and Born charges with their ground state (20 atoms, 48 k-points, further k-points of its own for the field's response): 13 s on 16 vCPUs (AMD EPYC).", "Together these used 2.2 vCPU-hours."]}}